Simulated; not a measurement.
{"formula": "PdCr2S4", "space_group": "Fd-3m", "property": "magnetocrystalline anisotropy and orbital moments", "method": {"name": "r²SCAN with spin–orbit coupling, by second variation with a local stand-in for r²SCAN's exchange–correlation kernel in the spins' response", "program": "dft", "known_error": "We haven't tested its orbital moments against measurements."}, "notes": ["Orbital moments are means over a site's atoms, within atomic spheres, in second variation, and positive where parallel to the atom's spin.", "The finest k-mesh has 216 points, with 140 empty bands and a smearing of 0.1 eV.", "The remaining notes are on the crystal's structure and ground state.", "Without a U, r²SCAN can turn an insulating sulfide or selenide with moments into a metal, as r²SCAN did GaV₄S₈ in our tests, though most such metals had no gap in HSE06 either.", "r²SCAN can give a metal moments that are too large, or that the real one lacks, and can choose the wrong order."], "structure": {"origin_choice": 2, "cell": {"a": 9.968}, "sites": [["Pd", "8a", 0.125, 0.125, 0.125], ["Cr", "16d", 0.5, 0.5, 0.5], ["S", "32e", 0.261, 0.261, 0.261]], "relaxed_in": "r²SCAN", "starting_structure": "a calculated one from the Alexandria database"}, "values": {"anisotropy_constant_MJ_per_m3": null, "spin_magnetisation_T": 0.44, "orbital_moments_μB": {"spins along a": {"Pd": 0.057, "Cr": -0.015}}}, "ground_state": {"method": "r²SCAN", "program": "dft", "energy_above_hull_meV_per_atom": 83, "magnetic_order": "ferrimagnetic"}, "notes_on_the_results": {"notes": ["Spin–orbit coupling is added to the collinear state by second variation. In r²SCAN the spin moments within atomic spheres are Pd −0.43, Cr 2.64, S −0.15 μB.", "The crystal and its order are cubic, so to second order in the coupling no direction is favoured. The fourth-order constant that is left isn't calculated. In a metal it is usually some hundredths of a MJ/m³, but can be much more where an atom has a large orbital moment."]}, "run_times": {"this_property": ["r²SCAN single point with force-theorem magnetic anisotropy (14 atoms, 6×6×6 k-mesh, spin-polarised): 14 s on 16 vCPUs (AMD EPYC)."]}}